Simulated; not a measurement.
{"formula": "Ba3IrZn", "space_group": "P2_1/m", "property": "Mössbauer parameters", "of": {"nucleus": "193Ir"}, "method": {"name": "r²SCAN+rVV10", "program": "dft", "known_error": "These runs use's own PAW data, which differ from the ground state's."}, "notes": ["Spin–orbit coupling is left out, which can move the gradients at and beside Ir. In our tests it moved some heavy elements' by next to nothing, and Bi's in Bi₂Se₃ by over half."], "caution": "The crystal's structure or ground state is in some doubt; see the notes after the results.", "structure": {"cell": {"a": 7.501, "b": 4.286, "c": 11.833, "beta": 91.89}, "sites": [["Ba", "2e", 0.1726, 0.25, 0.231], ["Ba", "2e", 0.7171, 0.25, 0.1176], ["Ba", "2e", 0.7713, 0.25, 0.4662], ["Ir", "2e", 0.1296, 0.25, 0.7018], ["Zn", "2e", 0.4629, 0.25, 0.7027]], "relaxed_in": "r²SCAN+rVV10", "starting_structure": "a calculated one from the Alexandria database"}, "values": {"sites": {"Ir": {"isomer_shift_mm_per_s": 2.4, "quadrupole_splitting_mm_per_s": -2.33, "Vzz_1e21_V_per_m2": -15.0, "asymmetry": 0.25, "Vzz_axis": "at 17° to its shortest bond (to Zn)"}}}, "ground_state": {"method": "r²SCAN+rVV10", "program": "dft", "energy_above_hull_meV_per_atom": 64, "magnetic_order": "none", "kind_of_order_is_decided_in_this_method": false}, "notes_on_the_results": {"notes": ["The parameters are for atoms at rest. Velocities are for the γ ray of 73 keV. The splitting has the sign of eQVzz, for the ground level's tabulated quadrupole moment Q of +751 mb (Stone, IAEA, INDC(NDS)-0833, 2021).", "By Löwdin's projections in the DFT code, Ir's d orbitals hold 8.38 electrons, and dxy + dx²−y² − (dxz + dyz)/2 − dz² is +0.03, with z along the axis of Vzz. These counts move charge from anions to cations, so they compare only between sites with like neighbours, and to about 0.03 electron. A positive imbalance makes Vzz more positive, but uneven p orbitals, which aren't counted, often outweigh it.", "The isomer shift is against Ir metal, from the density at the nucleus by a straight line that is fitted to the measured shifts of 7 sites. So few sites make the known error itself unsure, and five of them are complex ions, which we calculated in salts of our own choice.", "The remaining notes are on the crystal's structure and ground state.", "The crystal's relaxation moved far from the starting structure."]}, "run_times": {"this_property": ["r²SCAN+rVV10 single point with electric field gradients (10 atoms, 1,040 k-points): 89 s on 16 vCPUs (Intel Xeon).", "r²SCAN+rVV10 single point with electric field gradients on a coarser k-mesh as a check (10 atoms, 504 k-points): 3.1 min on 4 vCPUs (Intel Xeon).", "r²SCAN+rVV10 single point (10 atoms, 240 k-points): 22 s on 16 vCPUs (AMD EPYC).", "Together these used 42 vCPU-minutes."]}}